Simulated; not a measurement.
{"formula": "ZrNiSn", "space_group": "F-43m", "property": "an insulator's quasiparticle gap, as photoemission measures it", "method": {"name": "G₀W₀, starting from the crystal as relaxed in r²SCAN", "program": "dft", "settings": {"start": "r²SCAN"}, "as_run": ["G₀W₀ from r²SCAN, by the DFT code, on the structure that r²SCAN relaxed in the DFT code, with the screening's full dependence on frequency and without spin–orbit coupling or phonons."], "by_quantity": ["band gap, least direct gap: G₀W₀ from r²SCAN"], "in_general": "One step of many-body perturbation theory corrects a starting functional's band edges for screened exchange and correlation. Excitons, phonons and spin–orbit coupling, which usually lower absorption edges, are left out. Started from r²SCAN it averaged 0.1 eV above 24 simple solids' measured gaps, and started from HSE06 0.3, scattering by 0.2. Those tests extrapolated the basis, where this calculation takes the DFT code's correction for it, and their errors needn't hold where compact d or f levels form a band edge. The DFT code calculates the quasiparticle levels. Our own scripts extrapolate them in k-points, apply the DFT code's correction for the incomplete basis, interpolate the corrections onto the crystal's denser bands, and for heavy atoms may estimate spin–orbit coupling from its effect in r²SCAN."}, "notes": ["G₀W₀ from r²SCAN, by the DFT code, on the structure that r²SCAN relaxed in the DFT code, with the screening's full dependence on frequency and without spin–orbit coupling or phonons."], "caution": "Some of these results are doubtful; see the notes after them.", "structure": {"cell": {"a": 6.114}, "sites": [["Zr", "4a", 0, 0, 0], ["Ni", "4c", 0.25, 0.25, 0.25], ["Sn", "4b", 0.5, 0.5, 0.5]], "relaxed_in": "r²SCAN", "starting_structure": "a calculated one from the Materials Project"}, "values": {"band_gap_by_G₀W₀_from_r²SCAN_in_eV": 0.72, "least_direct_gap_by_G₀W₀_from_r²SCAN_in_eV": 1.3, "excess_of_the_least_direct_gap_over_the_band_gap_by_G₀W₀_from_r²SCAN_in_eV": 0.58}, "notes_on_the_results": {"notes": ["Band gap by G₀W₀: 0.72 eV, indirect, from Γ to X. The least direct gap is 1.30 eV, at X.", "In r²SCAN, G₀W₀'s two edge states lie 0.61 eV apart. The quasiparticles' weights Z are 0.76 at the top and 0.71 at the bottom.", "Convergence: 343 k-points, with the screening and the empty bands cut off at 100 eV, give an unconverged 1.09 eV between the final edge states. Extrapolating the mesh, from 128 and 343 points, changes that by +0.01 eV. The DFT code's own correction for the incomplete basis, taken from two further runs on that finer mesh, one without it and one with it and with the program's own choice of bands and screening cutoff, changes those states' separation by −0.38 eV. An edge lies between the mesh's points, where the correction is interpolated. The numerical error is about ±0.25 eV, mostly from the basis. That error's share from the basis isn't measured for this crystal, but is taken as 40% of the correction, and at least 0.25 eV.", "The compact d levels of Ni converge very slowly with the basis in GW, so where they form a band edge, the gap rests on the DFT code's correction for that basis, and may be off by a few tenths of an eV. If the gap lies between d levels of Ni, it is among the least sure in GW, and two starts can differ by over 0.5 eV. Spin–orbit coupling changes r²SCAN's gap by under 0.02 eV."], "on_the_method": {"caveats": ["The compact d levels of Ni converge very slowly with the basis in GW, so where they form a band edge, the gap rests on the DFT code's correction for that basis, and may be off by a few tenths of an eV.", "An edge lies between the mesh's points, where the correction is interpolated. The numerical error is about ±0.25 eV, mostly from the basis. That error's share from the basis isn't measured for this crystal, but is taken as 40% of the correction, and at least 0.25 eV."], "uncertainty_of_the_calculation": {"band gap": "0.25 eV"}}}, "run_times": {"this_calculation": ["G₀W₀@r²SCAN quasiparticle energies with their ground state, 2 runs (3 atoms, 152 bands, 100 eV screening cutoff): 71 s (128 k-points) and 4.0 min (7×7×7 k-mesh) on 4 vCPUs (AMD EPYC).", "G₀W₀@r²SCAN quasiparticle energies without the basis correction, with their ground state (3 atoms, 7×7×7 k-mesh, 152 bands, 100 eV screening cutoff): 38 s on 4 vCPUs (Intel Xeon).", "G₀W₀@r²SCAN quasiparticle energies with the basis correction, with their ground state (3 atoms, 7×7×7 k-mesh, 111 bands, 100 eV screening cutoff): 39 s on 4 vCPUs (Intel Xeon).", "r²SCAN single point with band energies, 2 runs (3 atoms, 7×7×7 k-mesh): 3 s (bands at 2 k-points) and 4 s (bands at 25 k-points) on 4 vCPUs (AMD EPYC).", "r²SCAN+SOC single point with band energies (3 atoms, 7×7×7 k-mesh, with a search for the band edges over many further k-points): 37 s on 4 vCPUs (AMD EPYC).", "Together these used 29 vCPU-minutes."]}}